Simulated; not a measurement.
{"formula": "Ba2Pd2GaAl", "space_group": "Ibam", "property": "Bader charges", "method": {"name": "r²SCAN+rVV10, with Bader's analysis of the density", "program": "our DFT code", "known_error": "In our tests on over 100 crystals, our DFT code's and VASP's mean charges of an element differed by 0.01 e in the median, and by about 0.3 e at most, in perchlorates, where our DFT code's match a calculation with all the electrons."}, "notes": ["A Bader charge is not an oxidation state: in a salt it's usually smaller, and in an alloy it also counts how the atoms share the space.", "Our own script averages the atoms' charges, and gives any maximum of the density on a bond between two like atoms of a non-metal or metalloid to those atoms.", "Electrons between the atoms, as in an electride, count as an atom's unless the density has a maximum there."], "structure": {"cell": {"a": 6.097, "b": 17.101, "c": 6.168}, "sites": [["Ba", "8j", 0.2463, 0.1609, 0], ["Pd", "8j", 0.2443, 0.4213, 0], ["Ga", "4a", 0, 0, 0.25], ["Al", "4b", 0.5, 0, 0.25]], "relaxed_in": "r²SCAN+rVV10", "starting_structure": "a calculated one from the Alexandria database"}, "values": {"mean_charges_e": {"Ba": 1.04, "Pd": -1.88, "Ga": 0.18, "Al": 1.5}, "mean_basin_volumes_Å3": {"Ba": 33.5, "Pd": 33.5, "Ga": 17.0, "Al": 9.9}}, "ground_state": {"method": "r²SCAN+rVV10", "program": "our DFT code", "energy_above_hull_meV_per_atom": 91, "magnetic_order": "none"}, "run_times": {"this_property": ["Our DFT code, r²SCAN+rVV10 single point with Bader charges (12 atoms, 256 k-points): 20 s on 16 vCPUs (AMD EPYC)."]}}